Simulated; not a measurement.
{"formula": "Sc3Au2Al3", "space_group": "P-62m", "property": "orbital make-up of the electronic states", "method": {"name": "r²SCAN, with Löwdin's projections of the states", "program": "our DFT code", "known_error": "In our tests on 61 crystals, our DFT code and VASP agreed within 0.05 eV on a centre and 1 point on a share nine times in ten, but another choice of orbitals often changes a share by 10 to 60% of itself, and typically moves a centre by 0.1 eV, or by 0.3 for an early metal's d and 0.7 for a metal's p."}, "notes": ["Our DFT code projects the states on free atoms' orbitals, made orthogonal by Löwdin's method, and our own script averages over energy, so counts and shares are approximate.", "A shell's centre is the mean energy of the middle 80% of its filled states, over all its element's atoms, and its marks are the means around their 10% and 90% points. Its count includes its share of the bonds, so a formally empty shell has one too.", "Energies are from the Fermi level, and states are counted down to −12 eV, or −17 for Sc 3d and Al 3p. A shell may have gaps between its marks, so its centre is a mean and needn't be a level. Weight in a distant band can pull a mark far out, and the centre too.", "Densities of states are of both spins, and are converged to about 5%, except beside narrow peaks and in dips. Those at the Fermi level are averaged over about 0.1 eV, so beside a steep edge they take in its tail.", "The rest of the states lies in shells that aren't named, such as most elements' outer s, or in no orbital, as between the atoms. Most metals' empty p shells aren't projected on, so their neighbours' counts and shares take in part of that weight.", "The d shell of Sc is wide enough to take in part of the neighbours' states, so its weight in the filled states and at the Fermi level can be too high.", "These states are calculated without spin–orbit coupling, which would split Au 5d."], "structure": {"cell": {"a": 7.174, "c": 3.459}, "sites": [["Sc", "3f", 0.4048, 0, 0], ["Au", "2d", "1/3", "2/3", 0.5], ["Al", "3g", 0.7708, 0, 0.5]], "relaxed_in": "r²SCAN", "starting_structure": "a calculated one from the Alexandria database"}, "values": {"filled_shells": {"Sc 3d": {"electrons_per_atom": 1.9, "centre_eV": -2.23, "lower_mark_eV": -6.1, "upper_mark_eV": -0.2}, "Au 5d": {"electrons_per_atom": 9.5, "centre_eV": -5.72, "lower_mark_eV": -6.4, "upper_mark_eV": -4.6}, "Al 3p": {"electrons_per_atom": 2.5, "centre_eV": -2.68, "lower_mark_eV": -6.5, "upper_mark_eV": -0.5}}, "states_at_the_fermi_level_per_eV_per_atom": 0.48, "mean_states_per_eV_per_atom_in_ranges_from_the_fermi_level": {"−1.5 to 0 eV": 0.55, "−0.3 to 0 eV": 0.59, "0 to 0.3 eV": 0.5, "0 to 1.5 eV": 0.6}, "shares_at_the_fermi_level_percent": {"Sc 3d": 53, "Al 3p": 27, "Au 5d": 4, "the rest": 17}, "states_at_the_fermi_level_per_eV_per_atom_of_its_element": {"Sc 3d": 0.68, "Au 5d": 0.072, "Al 3p": 0.34}}, "ground_state": {"method": "r²SCAN", "program": "our DFT code", "energy_above_hull_meV_per_atom": 93, "magnetic_order": "none"}, "notes_on_the_results": {"notes": ["Within 1.5 eV of the Fermi level the density of states, per eV and atom and averaged over about 0.1 eV, is highest (0.75) at +1.05 eV. Within 1.5 eV of the Fermi level it is lowest (0.44) at −1.10 eV."]}, "run_times": {"this_property": ["Our DFT code, r²SCAN single point with density of states (8 atoms, 360 k-points, 2,299-point k-mesh for the density of states): 2.3 min on 4 vCPUs (Intel Xeon)."]}}